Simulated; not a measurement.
{"formula": "Mg5Au2In2", "space_group": "Cmce", "property": "Mössbauer parameters", "of": {"nucleus": "197Au"}, "method": {"name": "r²SCAN", "program": "dft", "known_error": "Those of linear gold(I) were 11 to 38% too small, and those of square-planar gold(III) up to 1.9 mm/s off, most of all where the measured one is near zero."}, "notes": ["Spin–orbit coupling is left out, which can move the gradients at and beside Au and In. In our tests it moved some heavy elements' by next to nothing, and Bi's in Bi₂Se₃ by over half.", "The line was fitted to shifts from −1.47 to +2.45 mm/s, so one outside that range may be further off."], "structure": {"cell": {"a": 14.611, "b": 7.339, "c": 7.377}, "sites": [["Mg", "4a", 0, 0, 0], ["Mg", "16g", 0.118, 0.1613, 0.3361], ["Au", "8f", 0, 0.1384, 0.6382], ["In", "8d", 0.2152, 0, 0]], "relaxed_in": "r²SCAN", "starting_structure": "a calculated one from the Alexandria database"}, "values": {"sites": {"Au": {"isomer_shift_mm_per_s": null, "quadrupole_splitting_mm_per_s": -1.66, "Vzz_1e21_V_per_m2": -15.5, "asymmetry": 0.22, "Vzz_axis": "towards a neighbouring Au"}}}, "ground_state": {"method": "r²SCAN", "program": "dft", "energy_above_hull_meV_per_atom": 74, "magnetic_order": "none"}, "notes_on_the_results": {"notes": ["The parameters are for atoms at rest. Velocities are for the γ ray of 77.3 keV. The splitting has the sign of eQVzz, for the ground level's tabulated quadrupole moment Q of +547 mb (Stone, IAEA, INDC(NDS)-0833, 2021).", "At Au the isomer shift comes out as +6.04 mm/s.", "At Au, a coarser mesh of k-points changes the quadrupole splitting by 0.08 mm/s.", "By Löwdin's projections in the DFT code, Au's d orbitals hold 9.84 electrons, and dxy + dx²−y² − (dxz + dyz)/2 − dz² is +0.01, with z along the axis of Vzz. These counts move charge from anions to cations, so they compare only between sites with like neighbours, and to about 0.03 electron. A positive imbalance makes Vzz more positive, but uneven p orbitals, which aren't counted, often outweigh it.", "The isomer shift is against a source in Pt, from the density at the nucleus by a straight line that is fitted to the measured shifts of 12 sites. It misses those by nearly a fifth of their range, so the shift isn't given as a value."]}, "run_times": {"this_property": ["r²SCAN single point with electric field gradients (18 atoms, 560 k-points): 73 s on 4 vCPUs (Intel Xeon).", "r²SCAN single point with electric field gradients on a coarser k-mesh as a check (18 atoms, 300 k-points): 1.8 min on 4 vCPUs (Intel Xeon).", "r²SCAN single point (18 atoms, 256 k-points): 2.1 min on 16 vCPUs (Intel Xeon).", "Together these used 45 vCPU-minutes."]}}